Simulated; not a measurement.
{"formula": "SrHgAs2O7", "space_group": "P-1", "property": "band gap under pressure", "method": {"name": "r²SCAN, from cells of slightly less and more volume with the shape and atoms relaxed, at 0 K", "program": "dft", "known_error": "In our tests of r²SCAN on nine mostly stiff crystals without moments, the gap's dE/d ln V was on average 1.0 eV from the measured one and its dE/dP 7 meV per GPa, though a soft crystal's error per GPa can be many times that."}, "notes": ["The slopes leave out spin–orbit coupling, which can change them.", "The remaining notes are on the crystal's structure and ground state.", "The gap in r²SCAN is typically 20 to 30% too narrow, by our tests."], "structure": {"cell": {"a": 5.822, "b": 7.292, "c": 7.545, "alpha": 101.49, "beta": 89.76, "gamma": 98.96}, "sites": [["Sr", "2i", 0.1826, 0.2719, 0.4383], ["Hg", "2i", 0.189, 0.1736, 0.9066], ["As", "2i", 0.2912, 0.6678, 0.8792], ["As", "2i", 0.3152, 0.7755, 0.3174], ["O", "2i", 0.0859, 0.8065, 0.8655], ["O", "2i", 0.1089, 0.9141, 0.3235], ["O", "2i", 0.2192, 0.4488, 0.7621], ["O", "2i", 0.2583, 0.6308, 0.4622], ["O", "2i", 0.2896, 0.6237, 0.1011], ["O", "2i", 0.4107, 0.1085, 0.6588], ["O", "2i", 0.4399, 0.2239, 0.153]], "relaxed_in": "r²SCAN", "starting_structure": "a calculated one from the Materials Project"}, "values": {"gap_slope_with_pressure_meV_per_GPa": 24.3, "gap_slope_with_log_volume_eV": -1.69, "least_direct_gap_slope_with_log_volume_eV": -1.67, "hydrostatic_bulk_modulus_GPa": 69.3}, "ground_state": {"method": "r²SCAN", "program": "dft", "energy_above_hull_meV_per_atom": 0, "band_gap_eV": 2.11, "band_gap_with_spin_orbit_eV": 2.06, "magnetic_order": "none"}, "notes_on_the_results": {"notes": ["With 2% less and more volume (steps of 0.02 in ln V), and the shape and atoms relaxed, the pressure changes by +1.47 and −1.30 GPa, which is a bulk modulus of 69.3 GPa. Each 1% of volume changes a by 0.25%, b by 0.42% and c by 0.32%, and the angles too.", "The r²SCAN gap changes by +36 meV when squeezed and by −32 meV when stretched, so dE/d ln V is −1.69 eV and dE/dP is 24.3 meV per GPa.", "The least direct gap changes by +36 meV when squeezed and by −31 meV when stretched, so its dE/d ln V is −1.67 eV and its dE/dP is 24.1 meV per GPa."]}, "run_times": {"this_property": ["r²SCAN relaxation in a fixed cell, 9 runs (22 atoms, 140 k-points): from 22 s (2 steps) to 48 s (6 steps) on 16 vCPUs (AMD EPYC), summing to 5.7 min.", "r²SCAN single point with band energies, 3 runs (22 atoms, 36 k-points): from 8 s (bands at 37 k-points) to 14 s (bands at 83 k-points) on 16 vCPUs (AMD EPYC), summing to 35 s.", "Together these used 1.7 vCPU-hours."]}}